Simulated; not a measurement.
{"formula": "Rb2RuO4", "space_group": "Pnma", "property": "refractive index and optical absorption", "method": {"name": "r²SCAN by independent particles, moved to HSE06's gap, without excitons, local fields, phonons or spin–orbit coupling", "program": "dft", "known_error": "We have no test on magnets, and in our tests on 54 other crystals with direct gaps over 1.2 eV, it missed the refractive index measured below the gap by 3% on average."}, "notes": ["In a magnet one shift for all transitions is crude, and those within an ion's own shell, which colour many such crystals, are missing.", "The onsets share the error of HSE06's gap. In our one test on a magnet of a 4d or 5d metal HSE06's gap was about 2 eV wider than the measured one, and in 44 magnetic insulators of 3d metals it missed by 0.7 eV on average.", "The remaining notes are on the crystal's structure and ground state.", "r²SCAN can choose the wrong magnetic order, or give one to a crystal that really has none."], "caution": "Some of these results are doubtful; see the notes after them.", "structure": {"cell": {"a": 8.098, "b": 6.219, "c": 11.041}, "sites": [["Rb", "4c", 0.007, 0.25, 0.2045], ["Rb", "4c", 0.342, 0.25, 0.9203], ["Ru", "4c", 0.2811, 0.25, 0.5778], ["O", "4c", 0.1956, 0.25, 0.4291], ["O", "4c", 0.4984, 0.25, 0.5758], ["O", "8d", 0.2024, 0.0182, 0.6513]], "relaxed_in": "r²SCAN", "starting_structure": "a calculated one from the Materials Project"}, "values": {"refractive_index_at_long_wavelengths": 1.84, "electronic_permittivity": 3.4, "refractive_index_at_589_nm": 1.92, "refractive_index_at_589_nm_by_polarisation": {"along a": 1.94, "along b": 1.92, "along c": 1.89}, "birefringence_at_long_wavelengths": 0.045, "birefringence_at_589_nm": 0.051, "abbe_number": null, "onset_of_direct_absorption_at_1_per_μm_eV": 2.72, "onset_above_band_gap_eV": 0.02, "onset_of_direct_absorption_at_10_per_μm_eV": 2.83, "direct_absorption_at_589_nm_per_μm": 0, "efficiency_of_an_ideal_solar_cell_0.5_μm_thick_by_direct_absorption_percent": 5.3}, "ground_state": {"method": "r²SCAN", "program": "dft", "energy_above_hull_meV_per_atom": 0, "magnetic_order": "antiferromagnetic"}, "notes_on_the_results": {"notes": ["Every transition is moved up by 1.33 eV, which makes the least direct gap 2.70 eV, as in HSE06. That is also its band gap, to within 0.02 eV.", "The transition across r²SCAN's least direct gap is forbidden or nearly so: its Kane energy 2|p|²/m is under 0.01 eV. The first transition at that point whose mean Kane energy is 1 eV or more lies 2.28 eV higher.", "The polarisations' onsets lie close together: their spread, from where one reaches 1 per μm to where all do, is 0.02 eV.", "Up to 10 eV, the mean ε₂, smoothed, has 7 peaks, of which the lowest in energy and the most prominent are 0.75 at 2.8 eV, 5.6 at 5.0 eV, 5.1 at 6.5 eV and 5.1 at 7.3 eV.", "The mean index rises by 0.0926 from 656 to 486 nm, for an Abbe number of 9.9, which doesn't count, since the crystal absorbs at or near those wavelengths.", "Sunlight (AM1.5G) offers 4.1 mA/cm² above the band gap of 2.69 eV, of which a film 500 nm thick on a mirror, with no reflection at its front, absorbs 2.4. With only the radiative loss of a perfect absorber with that gap, a film's efficiency would be 5.3%.", "The order of its spins splits polarisations that the given structure makes alike, so the spread of the onsets is unsure, and the birefringence may owe something to that order.", "The remaining notes are on the crystal's structure and ground state.", "Learned potentials relaxed some other structures of this formula and put them higher, and DFT didn't calculate them, so one may still be lower.", "Without a U, the gap in r²SCAN of a compound with moments on an open d shell can be several times too narrow.", "The ground state leaves out spin–orbit coupling, which is strong on Ru, and can change or remove the moments, and with them the order and any gap."]}, "run_times": {"this_property": ["HSE06 single point with band energies (56 atoms, 4 k-points, bands at 8 k-points, spin-polarised): 2.3 min on 32 vCPUs (AMD EPYC).", "r²SCAN single point with independent-particle optics, 2 runs (56 atoms, 48 k-points, spin-polarised): 3.7 min (1 k-point for the optics, 117 empty bands) and 1.7 h (253 empty bands) on 16 vCPUs (AMD EPYC).", "Together these used 30 vCPU-hours."]}}